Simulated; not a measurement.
{"formula": "AgPdCl6", "space_group": "C2/c", "property": "electric field gradients and quadrupole couplings", "method": {"name": "r²SCAN+rVV10", "program": "dft", "known_error": "In our tests on 74 crystals, none a known magnet or with a U, 83 quadrupole couplings lay typically 10% from the measured ones, but small ones can be far off, and in four salts with nearly degenerate d orbitals Fe's Mössbauer splittings were mostly 1.6 to 3 times too large."}, "notes": ["The gradients are for atoms at rest. Vzz is the tensor's principal value of largest size. A coupling is the size of eQVzz/h, for the isotope's tabulated quadrupole moment Q (Stone, IAEA, INDC(NDS)-0833, 2021). A site's number counts its element's sites in the structure's order.", "The gradients are those of the magnetic state, whose order, uneven filling of the orbitals or slight distortion can give a site a gradient or an asymmetry that the structure's symmetry forbids. Where it makes a site's atoms differ, the largest is given. An NQR line leaves out the hyperfine field of that order, which would split it.", "The remaining notes are on the crystal's structure and ground state.", "Without a U, the gap in r²SCAN+rVV10 of a compound with moments on an open d shell can be several times too narrow.", "r²SCAN+rVV10 can choose the wrong magnetic order, or give one to a crystal that really has none."], "caution": "Some of these results are doubtful; see the notes after them.", "structure": {"cell": {"a": 6.478, "b": 10.59, "c": 11.12, "beta": 93.81}, "sites": [["Ag", "4e", 0, 0.0012, 0.25], ["Pd", "4e", 0, 0.3354, 0.25], ["Cl", "8f", 0.1477, 0.1768, 0.3771], ["Cl", "8f", 0.1439, 0.4875, 0.3773], ["Cl", "8f", 0.2077, 0.1654, 0.8623]], "relaxed_in": "r²SCAN+rVV10", "starting_structure": "a guess, made by putting other elements into another crystal's structure, and relaxing or resizing it with learned potentials"}, "values": {"sites": {"Ag": {"Vzz_1e21_V_per_m2": -12.7, "asymmetry": 0.14}, "Pd": {"Vzz_1e21_V_per_m2": null}, "Cl1": {"Vzz_1e21_V_per_m2": -20.8, "asymmetry": 0.73, "Vzz_axis": "at 90° to its shortest bond (to Pd)", "isotope": "35Cl", "quadrupole_coupling_size_MHz": 41.0, "highest_NQR_line_MHz": 22.3}, "Cl2": {"Vzz_1e21_V_per_m2": 30.1, "asymmetry": 0.15, "Vzz_axis": "towards a neighbouring Pd", "isotope": "35Cl", "quadrupole_coupling_size_MHz": 59.5, "highest_NQR_line_MHz": 29.9}, "Cl3": {"Vzz_1e21_V_per_m2": 22.0, "asymmetry": 0.97, "Vzz_axis": "towards a neighbouring Pd", "isotope": "35Cl", "quadrupole_coupling_size_MHz": 43.5, "highest_NQR_line_MHz": 24.9}}}, "ground_state": {"method": "r²SCAN+rVV10", "program": "dft", "energy_above_hull_meV_per_atom": 0, "magnetic_order": "antiferromagnetic"}, "notes_on_the_results": {"notes": ["In 10²¹ V/m², Vzz comes out as +2.62 (asymmetry 0.20) at Pd. That isn't given as a value, since it's what is left of large parts that cancel, on which our codes have disagreed.", "By Löwdin's projections, Cl1's p orbital along the axis of Vzz holds 1.98 electrons, and the two across it 1.66 each on average; Cl2's p orbital along the axis of Vzz holds 1.46 electrons, and the two across it 1.95 each on average; Cl3's p orbital along the axis of Vzz holds 1.54 electrons, and the two across it 1.88 each on average. These counts move charge from anions to cations, so they compare only between sites with like neighbours, and to about 0.03 electron. In our tests such counts followed large changes of a gradient, but not always those of about 10%.", "Where the asymmetry is near 1, Vzz's sign and axis say little."]}, "run_times": {"this_property": ["r²SCAN+rVV10 single point with electric field gradients (16 atoms, 108 k-points, spin-polarised): 70 s on 16 vCPUs (Intel Xeon).", "r²SCAN+rVV10 single point (16 atoms, 108 k-points, spin-polarised): 71 s on 16 vCPUs (Intel Xeon).", "Together these used 38 vCPU-minutes."]}}